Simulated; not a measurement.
{"formula": "SrSiO3", "space_group": "P-1", "property": "Bader charges", "method": {"name": "r²SCAN, with Bader's analysis of the density", "program": "our DFT code", "known_error": "In our tests on over 100 crystals, our DFT code's and VASP's mean charges of an element differed by 0.01 e in the median, and by about 0.3 e at most, in perchlorates, where our DFT code's match a calculation with all the electrons."}, "notes": ["Sites are numbered by element in the order of the structure's list, and are given only where an element's atoms differ by 0.05 e or more.", "A Bader charge is not an oxidation state: in a salt it's usually smaller, and in an alloy it also counts how the atoms share the space.", "Our own script averages the atoms' charges, and gives any maximum of the density on a bond between two like atoms of a non-metal or metalloid to those atoms.", "The remaining notes are on the crystal's structure and ground state.", "A real form can lie above another if it is made at high pressure or temperature. DFT can also misrank two forms, as r²SCAN puts rutile above anatase, and hcp Co above bcc.", "The gap in r²SCAN is typically 20 to 30% too narrow, by our tests."], "caution": "The crystal's structure or ground state is in some doubt; see the notes after the results.", "values": {"mean_charges_e": {"Sr": 1.67, "Si": 3.3, "O": -1.66}, "charges_of_unlike_sites_e": {"O1": -1.63, "O2": -1.63, "O3": -1.63, "O4": -1.7, "O5": -1.71, "O6": -1.63, "O7": -1.63, "O8": -1.63, "O9": -1.71}, "mean_basin_volumes_Å3": {"Sr": 17.4, "Si": 2.8, "O": 16.9}}, "structure": {"cell": {"a": 6.944, "b": 6.957, "c": 9.706, "alpha": 69.55, "beta": 83.26, "gamma": 75.48}, "sites": [["Sr", "2i", 0.0788, 0.4124, 0.3374], ["Sr", "2i", 0.2401, 0.2511, 0.9976], ["Sr", "2i", 0.4129, 0.7704, 0.3489], ["Si", "2i", 0.0444, 0.018, 0.7045], ["Si", "2i", 0.2692, 0.7698, 0.9787], ["Si", "2i", 0.3849, 0.6636, 0.7071], ["O", "2i", 0.032, 0.7413, 0.3943], ["O", "2i", 0.1336, 0.6035, 0.0555], ["O", "2i", 0.1364, 0.1009, 0.2611], ["O", "2i", 0.1372, 0.9938, 0.8621], ["O", "2i", 0.2342, 0.894, 0.6222], ["O", "2i", 0.2732, 0.4757, 0.7377], ["O", "2i", 0.3823, 0.8372, 0.0824], ["O", "2i", 0.4254, 0.3718, 0.4003], ["O", "2i", 0.4403, 0.6866, 0.8613]], "relaxed_in": "r²SCAN", "starting_structure": "a calculated one from the Materials Project"}, "ground_state": {"method": "r²SCAN", "program": "our DFT code", "energy_above_hull_meV_per_atom": 16, "magnetic_order": "none"}, "notes_on_the_results": {"notes": ["The remaining notes are on the crystal's structure and ground state.", "The crystal lies 16 meV per atom above another structure of this formula, a measured one (COD 2006166) in space group C2/c."]}, "run_times": {"this_property": ["Our DFT code, r²SCAN single point with Bader charges (30 atoms, 120 k-points): 39 s on 16 vCPUs (Intel Xeon)."]}}